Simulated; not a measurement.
{"title": "Ligand's decomposition on a metal, on bare Mo(110): first NMe₂ is adsorbed alone; and in this step it breaks at its C–H bond", "sort": "ligand's decomposition on a metal", "process": "Steps of this sort occur in chemical vapour and atomic layer deposition. These molecules and this surface are one of many combinations that were calculated for comparison, and need not be a working process.", "equation": "NMe₂* → MeN=CH₂* + H*", "notation": "A star marks what is bound to the surface.", "surface": "bare Mo(110), carrying the product of HNMe₂ → NMe₂* + H", "molecules": ["HNMe₂, dimethylamine"], "series": [{"series": "on several surfaces: first NMe₂ is adsorbed alone; and in this step it breaks at its C–H bond", "what_changes": "the surface", "here": "bare Mo(110)"}, {"series": "on bare Mo(110): first L is adsorbed alone; and in this step it breaks at its C–H bond", "what_changes": "the ligand L", "here": "NMe₂"}], "method": {"slab": "The slab was cut from the bulk crystal, with 4 atomic layers. The lowest 2 are held at the bulk's places. The cell has r²SCAN+rVV10's own lattice constants. For this record DFT relaxed all but the 32 held atoms of the slab's 73 (Mo₆₄C₂H₆N), in a periodic cell of 10.89 by 10.89 Å at 109° (1.12 nm²) that is 22.5 Å high.", "dft": "Plane-wave PAW DFT in our DFT code, with a cutoff of 510 eV (around which the plane waves fade out), a 3×3 mesh of k-points centred on Γ, Gaussian smearing of 0.2 eV and a dipole correction. Structures were converged on r²SCAN+rVV10's own forces, to 0.03 eV/Å unless a doubt says otherwise, by our optimiser, in which a learned potential only chooses the next point. Each energy is then a single point with a search for lower electronic states, magnetic ones included. The values in rev-vdW-DF2 and RPBE are such single points on r²SCAN+rVV10's structures, and not those methods' own minima or saddles. RPBE has no dispersion term, so can put a state that dispersion binds, as it does a large adsorbed molecule, far too high.", "search": "Paths were searched with the potential PET-MAD (PET-MAD-S 1.6, learned from r²SCAN without spin), with D3(BJ) added. From 9 choices of reacting atoms it relaxed 203 poses with the bonds half made, tried to climb from 15 of them to saddles, and drove the bonds from 20 other starts, and found 30 paths, repeats included. The choices were of these sorts: with the ligand's H brought to a Mo atom bonded to ten Mo; with the ligand's H brought to a Mo atom bonded to ten Mo and one N. A second learned potential made 136 further searches for saddles. 7 of the lowest paths were then tried in DFT. The record gives one that runs downhill from the gas if there is one, and otherwise the lowest, preferring those without side reactions. Each saddle has a negative curvature in DFT, and was followed down on both sides. A lower path, or another reaction altogether, may exist.", "zero_point_terms": "They are harmonic, from the vibrations of 12 atoms at and around the reacting bonds, with all the others held. Each is for r²SCAN+rVV10's own states, and needn't suit a method whose value is between others.", "warnings": "The optimiser's points go through the program's interface for dynamics, which can warn of a trajectory's energy whenever the search jumps to an unrelated structure. A real change of electronic state at a given structure shows against its single point, and is then listed as a doubt."}, "known_errors": ["This sort of step passed our check against measurements. Against 3 measured barriers to breaking a C–H bond of an alkyl or of formate, on Cu and Al, with zero-point terms added, r²SCAN+rVV10 was off by 0.17 eV on average (16% of their mean size), and too low in each. On the same structures the error was 0.20 eV (19%) in rev-vdW-DF2, 0.23 eV (22%) in RPBE. Of 2 differences over 0.3 eV between those cases, r²SCAN+rVV10 had the right sign in 2, and was off by 0.21 eV (30%) on average. One reference rests on a desorption peak with an assumed prefactor, and no other bond or metal was checked.", "In 97 random steps of this kind, searched with one potential, a second search with twice the tries found a path more than 0.1 eV lower, or one with no barrier, in 16, where barriers averaged 0.9 eV. Three slower ones hadn't ended, and neither search can find a mechanism that wasn't among its routes.", "On our structures, mostly of non-metals, VASP's single points repeated 133 of r²SCAN+rVV10's barriers to 0.008 eV on average (1% of their mean size), and 159 reaction energies to 0.012 eV (1%). A finer k-mesh moved such values by under 0.01 eV on average (under 1%), and by 0.17 eV at most.", "Energies are electronic ones, extrapolated to no smearing, with no zero-point, thermal or entropy terms and no spin–orbit coupling. They hold for this slab and coverage, and the slab's size wasn't varied for this case."], "reacting_bonds": {"site_and_mechanism": "with the ligand's H brought to a Mo atom bonded to ten Mo", "bonds_to_break": ["C67–H71"], "pairs_that_the_search_drew_together": ["H71–Mo49"], "bonds_free_to_break_or_stay": ["N66–Mo52", "N66–Mo64"]}, "outcome": "One saddle was found on the path.", "values": [{"quantity": "barrier", "definition": "The energy of the saddle less that of the surface before the step.", "eV": {"r²SCAN+rVV10": 0.6, "rev-vdW-DF2": 0.59, "RPBE": 0.66}, "agreement": "The slab's 2 methods with dispersion span 0.01 eV, or 2% of r²SCAN+rVV10's value.", "zero_point_term_to_add_eV": {"r²SCAN+rVV10": -0.15}}, {"quantity": "reverse barrier", "definition": "The energy of the saddle less that of the path's end.", "eV": {"r²SCAN+rVV10": 1.1, "rev-vdW-DF2": 1.0, "RPBE": 0.93}, "agreement": "The slab's 2 methods with dispersion span 0.10 eV, or 9% of r²SCAN+rVV10's value.", "zero_point_term_to_add_eV": {"r²SCAN+rVV10": -0.01}}, {"quantity": "reaction energy", "definition": "The energy of the path's end less that of the surface before the step. It's negative where the step releases energy. The product is the minimum in which this path ends, and may not be the lowest.", "eV": {"r²SCAN+rVV10": -0.5, "rev-vdW-DF2": -0.41, "RPBE": -0.28}, "agreement": "The slab's 2 methods with dispersion agree on the sign, and span 0.09 eV, or 18% of r²SCAN+rVV10's value. RPBE, without dispersion, has the same sign as r²SCAN+rVV10.", "zero_point_term_to_add_eV": {"r²SCAN+rVV10": -0.15}}, {"quantity": "reaction energy to the lowest product found", "definition": "The same equation's energy, to the lowest product of a separate search over sites and conformers, which a learned potential proposed and DFT relaxed. No path to that product was calculated. This case's series take this value. Its route or site, before it relaxed: with the ligand's H brought to a Mo atom bonded to ten Mo. In it N66 is bonded to C67, C65, Mo64 and Mo52; C67 is bonded to H73, H72, N66, Mo49, Mo64 and Mo61; H71 is bonded to Mo62, Mo61 and Mo50.", "eV": {"r²SCAN+rVV10": -0.92, "rev-vdW-DF2": -0.81, "RPBE": -0.68}, "agreement": "The slab's 2 methods with dispersion agree on the sign, and span 0.11 eV, or 12% of r²SCAN+rVV10's value. RPBE, without dispersion, has the same sign as r²SCAN+rVV10."}], "rate_constants": {"about": "log₁₀ of rates in s⁻¹ over one saddle at one site, by harmonic transition-state theory. Each takes its method's energies, and r²SCAN+rVV10's quantum vibrations of the atoms that the zero-point terms cover, with those under 50 cm⁻¹ raised to that. The spread is that of the methods with dispersion. It isn't the whole error, since tunnelling, other paths, anharmonic motion and the other atoms' entropy are left out. None is given where a barrier is too low for the theory, or from a molecule that the method binds by under 3kT. They haven't been checked against measurements, and aren't rates of growth or etching.", "tables": [{"of": "From the surface before the step over the saddle.", "rates": [{"celsius": 100, "log10_per_second": {"r²SCAN+rVV10": 6.6, "rev-vdW-DF2": 6.7, "RPBE": 5.7}, "spread_in_decades": 0.1}, {"celsius": 200, "log10_per_second": {"r²SCAN+rVV10": 7.9, "rev-vdW-DF2": 8.0, "RPBE": 7.2}, "spread_in_decades": 0.1}, {"celsius": 300, "log10_per_second": {"r²SCAN+rVV10": 8.8, "rev-vdW-DF2": 8.9, "RPBE": 8.2}, "spread_in_decades": 0.1}, {"celsius": 400, "log10_per_second": {"r²SCAN+rVV10": 9.4, "rev-vdW-DF2": 9.5, "RPBE": 8.9}, "spread_in_decades": 0.1}]}, {"of": "Backwards from the path's end over the saddle.", "rates": [{"celsius": 100, "log10_per_second": {"r²SCAN+rVV10": -1.7, "rev-vdW-DF2": -0.4, "RPBE": 0.5}, "spread_in_decades": 1.3}, {"celsius": 200, "log10_per_second": {"r²SCAN+rVV10": 1.5, "rev-vdW-DF2": 2.5, "RPBE": 3.2}, "spread_in_decades": 1.0}, {"celsius": 300, "log10_per_second": {"r²SCAN+rVV10": 3.6, "rev-vdW-DF2": 4.4, "RPBE": 5.0}, "spread_in_decades": 0.8}, {"celsius": 400, "log10_per_second": {"r²SCAN+rVV10": 5.1, "rev-vdW-DF2": 5.8, "RPBE": 6.3}, "spread_in_decades": 0.7}]}]}, "states": {"about": "All of these are r²SCAN+rVV10's, unless a key names another method. An atom's number is its place in the cell, and a bonded neighbour is any atom within about 1.3 times the sum of the covalent radii, which at a saddle can be a mere contact. Energies count from the surface before the step, with any arriving gas far away. An imaginary wavenumber is from DFT's curvature along a direction that the optimiser's model gave, so its size is a lower limit. A d band's centre is taken from 10 eV below the Fermi level to 5 eV above. The dipole is the whole cell's, and is positive where its positive end is on top.", "in_order": [{"state": "the surface before the step", "is": "a minimum", "energy_eV": 0.0, "lengths_Å": {"C67–H71": 1.1, "H71–Mo49": 2.27, "N66–Mo52": 2.2, "N66–Mo64": 2.2}, "bonded_neighbours_Å": {"Mo49": "10 Mo at 2.61 to 3.13", "Mo52": "N66 2.20, 10 Mo at 2.69 to 3.19", "Mo64": "N66 2.20, 10 Mo at 2.69 to 3.19", "N66": "C65 1.47, C67 1.47, Mo64 2.20, Mo52 2.20", "C67": "H72 1.10, H73 1.10, H71 1.10, N66 1.47", "H71": "C67 1.10"}, "bader_charges_e": {"Mo49": -0.02, "Mo52": 0.26, "Mo64": 0.26, "N66": -1.18, "C67": 0.35, "H71": -0.06}, "work_function_eV": 4.11, "d_band_centres_from_the_fermi_level_eV": {"Mo49": -0.39, "Mo52": -0.33, "Mo64": -0.33}, "dipole_e_Å": 0.45}, {"state": "the path's start", "is": "a minimum", "energy_eV": 0.0, "lengths_Å": {"C67–H71": 1.11, "H71–Mo49": 2.26, "N66–Mo52": 2.19, "N66–Mo64": 2.2}}, {"state": "the saddle", "is": "a saddle", "energy_eV": 0.6, "lengths_Å": {"C67–H71": 1.47, "H71–Mo49": 1.85, "N66–Mo52": 2.2, "N66–Mo64": 2.17}, "imaginary_wavenumber_per_cm": 1053, "bonded_neighbours_Å": {"Mo49": "H71 1.85, C67 2.37, 10 Mo at 2.67 to 3.18", "Mo52": "N66 2.20, 10 Mo at 2.69 to 3.17", "Mo64": "N66 2.17, 10 Mo at 2.67 to 3.18", "N66": "C67 1.46, C65 1.48, Mo64 2.17, Mo52 2.20", "C67": "H73 1.10, H72 1.10, N66 1.46, Mo49 2.37", "H71": "Mo49 1.85, Mo61 2.14"}, "bader_charges_e": {"Mo49": 0.17, "Mo52": 0.26, "Mo64": 0.24, "N66": -1.18, "C67": 0.11, "H71": -0.18}, "work_function_eV": 4.14, "dipole_e_Å": 0.44, "other_bonds_since_the_reactants": "Mo61–H71 formed"}, {"state": "the path's end", "is": "a minimum", "energy_eV": -0.5, "lengths_Å": {"C67–H71": 2.4, "H71–Mo49": 1.99, "N66–Mo52": 2.19, "N66–Mo64": 2.12}, "bonded_neighbours_Å": {"Mo49": "H71 1.99, H72 2.04, C67 2.32, 10 Mo at 2.69 to 3.16", "Mo52": "N66 2.19, 10 Mo at 2.64 to 3.18", "Mo64": "N66 2.12, C67 2.41, 10 Mo at 2.68 to 3.16", "N66": "C67 1.42, C65 1.46, Mo64 2.12, Mo52 2.19", "C67": "H73 1.10, H72 1.15, N66 1.42, Mo49 2.32, Mo64 2.41", "H71": "Mo50 1.89, Mo49 1.99, Mo61 2.02"}, "bader_charges_e": {"Mo49": 0.27, "Mo52": 0.27, "Mo64": 0.32, "N66": -1.23, "C67": -0.04, "H71": -0.47}, "work_function_eV": 4.17, "dipole_e_Å": 0.42, "other_bonds_since_the_reactants": "Mo49–C67, Mo49–H72, Mo50–H71, Mo61–H71 and Mo64–C67 formed"}]}, "structures": {"about": "Positions in Å of the reacting groups and the atoms that hold them, with the vacuum along +z. The slab is periodic in its plane, so two bonded atoms may be printed a cell apart. The minima and saddles are r²SCAN+rVV10's.", "the path's start": "Mo49 3.63 5.16 12.56; Mo50 2.71 7.71 12.58; Mo52 4.52 2.52 12.68; Mo61 0.89 5.15 12.57; Mo64 1.83 2.61 12.68; C65 3.14 1.41 15.31; N66 3.18 2.58 14.41; C67 3.22 3.75 15.29; H71 3.25 4.71 14.74; H72 4.11 3.73 15.94; H73 2.32 3.81 15.92", "the saddle": "Mo49 3.68 5.15 12.59; Mo50 2.70 7.71 12.58; Mo52 4.52 2.54 12.71; Mo61 0.87 5.17 12.61; Mo64 1.81 2.58 12.63; C65 3.12 2.14 15.53; N66 3.11 2.99 14.32; C67 2.95 4.39 14.71; H71 2.49 5.56 13.94; H72 3.82 4.80 15.24; H73 2.06 4.51 15.36", "the path's end": "Mo49 3.64 5.16 12.63; Mo50 2.71 7.76 12.57; Mo52 4.56 2.49 12.69; Mo61 0.89 5.10 12.66; Mo64 1.82 2.57 12.65; C65 3.05 1.86 15.55; N66 3.12 2.66 14.33; C67 2.66 4.00 14.39; H71 2.27 6.24 13.60; H72 3.53 4.72 14.62; H73 1.92 4.21 15.18"}, "run_times": ["search for the lowest product with the learned potential PET-MAD and D3(BJ), 2 runs (73 to 74 atoms): 170 to 246 s each on 16 vCPUs (AMD EPYC).", "first guesses at the step's saddles with the learned potential PET-MAD and D3(BJ), 2 runs (73 to 74 atoms): 123 to 130 s each on 16 vCPUs (AMD EPYC).", "relaxations with a learned potential, and not DFT, 2 runs (73 atoms): 22 s each on one shared H100.", "checks of the proposed structures with the learned potential PET-MAD and D3(BJ), 3 runs (73 to 74 atoms): 17 to 64 s each on 8 vCPUs (AMD EPYC).", "r²SCAN+rVV10 relaxation in our DFT code, with the learned potential PET-MAD choosing the steps, 8 runs (64 to 73 atoms): 86 to 521 s each on 16 vCPUs (AMD EPYC, Intel Xeon, Intel Xeon 6975P-C, Intel Xeon Platinum 8488C).", "r²SCAN+rVV10 single point in our DFT code, with a search for lower electronic states, 11 runs (64 to 73 atoms): 497 to 1,390 s each on 16 vCPUs (AMD EPYC, AMD EPYC 9755, Intel Xeon).", "r²SCAN+rVV10 relaxation of a molecule in our DFT code, with the learned potential PET-MAD choosing the steps (10 atoms): 24 s on 8 vCPUs (AMD EPYC).", "r²SCAN+rVV10 single point of a molecule in our DFT code, with a search for lower electronic states (10 atoms): 20 s on 8 vCPUs (AMD EPYC).", "search for the step's paths with the learned potential PET-MAD and D3(BJ) (73 atoms): 586 s on 16 vCPUs (AMD EPYC).", "searches for saddles and their ends with a learned potential, and not DFT, 3 runs (73 atoms): 12 to 92 s each on one shared H100.", "turning groups about their bonds, with no energies: 2 s on 4 vCPUs (AMD EPYC).", "r²SCAN+rVV10 search for saddles and their ends in our DFT code, with the learned potential PET-MAD choosing the steps (73 atoms): 5,514 s on 16 vCPUs (Intel Xeon).", "rev-vdW-DF2 single point in our DFT code, with a search for lower electronic states, 2 runs (73 atoms): 295 to 733 s each on 16 vCPUs (AMD EPYC, Intel Xeon).", "RPBE single point in our DFT code, with a search for lower electronic states, 2 runs (73 atoms): 280 to 998 s each on 16 vCPUs (AMD EPYC, Intel Xeon).", "rev-vdW-DF2 single points on 2 structures in our DFT code, with a search for lower electronic states (73 atoms): 1,815 s on 16 vCPUs (Intel Xeon).", "RPBE single points on 2 structures in our DFT code, with a search for lower electronic states (73 atoms): 537 s on 16 vCPUs (AMD EPYC).", "r²SCAN+rVV10 force constants by finite differences in our DFT code, 3 runs (73 atoms): 2,723 to 5,384 s each on 16 vCPUs (AMD EPYC, Intel Xeon)."]}